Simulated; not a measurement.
{"formula": "MnRh8Pt2", "space_group": "C2/m", "property": "altermagnetism and spin splitting", "method": {"name": "r²SCAN", "program": "dft", "known_error": "Its classing of a given order agreed with a second analysis for all 137 antiferromagnets in our tests, so it is as sure as the calculated order and structure."}, "notes": ["These values belong to the calculated collinear order, which may well not be the real one, and another order would have others.", "The values leave out spin–orbit coupling.", "The remaining notes are on the crystal's structure and ground state.", "r²SCAN can give a metal moments that are too large, or that the real one lacks, and can choose the wrong order."], "caution": "The crystal's structure or ground state is in some doubt; see the notes after the results.", "values": {"is_altermagnet": false, "largest_spin_moment_within_a_sphere_μB": 3.71}, "structure": {"cell": {"a": 13.785, "b": 3.83, "c": 6.047, "beta": 105.26}, "sites": [["Mn", "2a", 0, 0, 0], ["Rh", "4i", 0.0882, 0, 0.4517], ["Rh", "4i", 0.1797, 0, 0.9106], ["Rh", "4i", 0.3658, 0, 0.8217], ["Rh", "4i", 0.4565, 0, 0.2714], ["Pt", "4i", 0.2741, 0, 0.3609]], "relaxed_in": "r²SCAN", "starting_structure": "a calculated one from the Alexandria database"}, "ground_state": {"method": "r²SCAN", "program": "dft", "energy_above_hull_meV_per_atom": 65, "magnetic_order": "antiferromagnetic", "kind_of_order_is_decided_in_this_method": false}, "notes_on_the_results": {"notes": ["In the calculated order, spins are opposed in all of the Mn–Mn pairs at 3.83 Å. The real crystal's pattern can be another.", "It isn't an altermagnet, since a translation takes one spin's atoms to the other's, which makes the two spins' bands the same at every k-point. None of the orders that were searched is one.", "The remaining notes are on the crystal's structure and ground state.", "The magnetic order is undecided, since the lowest states are too close to rank with confidence."]}}